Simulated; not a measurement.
{"formula": "TlRhNpSe3", "space_group": "Cmcm", "property": "plasma frequency and Fermi velocity", "method": {"name": "r²SCAN+rVV10", "program": "The DFT code and BoltzTraP2 26.3.1", "known_error": "In our tests on 28 metals, its plasma frequencies missed the measured ones by 13% in the median and were mostly too high, most of all in the magnets Fe and FeSn, at 1.7 and 2.6 times the measured."}, "notes": ["BoltzTraP2 interpolated the bands from 208 irreducible k-points. The sums over the Fermi surface are at 300 K, without spin–orbit coupling. The plasma frequency is Drude's, unscreened. All electrons are taken to have one mean free path λ, which isn't calculated. Correlations that make electrons heavier are left out.", "In reality an actinide's 5f bands are much changed by spin–orbit coupling and by correlation, which are left out, so these figures are only a rough guide wherever those bands reach the Fermi level.", "These are the figures of the magnetic order that is given, and can change much with that order.", "The remaining notes are on the crystal's structure and ground state.", "A partly filled 5f shell has several states in r²SCAN, and a calculation can end in one that is up to 0.1 eV per atom above the lowest, with another gap and another ranking of the magnetic orders.", "The ground state's moments on neptunium are the spins alone, without the orbital moments that spin–orbit coupling brings. The real moments on neptunium, and their order, may be quite different, or they may vanish.", "r²SCAN puts the filled 5f levels of neptunium too high and the empty ones too low, which can close a gap.", "r²SCAN+rVV10 can give a metal moments that are too large, or that the real one lacks, and can choose the wrong order."], "values": {"plasma_frequency_eV": 2.08, "rms_fermi_velocity_1e5_m_per_s": 2.91, "resistivity_times_mean_free_path_1e-16_ohm_m2": 36.9, "lowest_plasma_frequency_eV": 1.31, "highest_plasma_frequency_eV": 3.08, "resistivity_times_mean_free_path_along_best_axis_1e-16_ohm_m2": 18.6, "resistivity_times_mean_free_path_along_worst_axis_1e-16_ohm_m2": 72.9}, "structure": {"cell": {"a": 3.912, "b": 13.996, "c": 10.941}, "sites": [["Tl", "4c", 0, 0.2513, 0.25], ["Rh", "4c", 0, 0.5623, 0.25], ["Np", "4a", 0, 0, 0], ["Se", "4c", 0, 0.9557, 0.25], ["Se", "8f", 0, 0.3592, 0.5448]], "relaxed_in": "r²SCAN+rVV10", "starting_structure": "a calculated one from the Alexandria database"}, "ground_state": {"method": "r²SCAN+rVV10", "program": "dft", "energy_above_hull_meV_per_atom": 125, "magnetic_order": "antiferromagnetic"}, "notes_on_the_results": {"notes": ["The plasma frequency is 3.08 eV along a, 1.33 along b and 1.31 along c, with a root mean square of 2.08. On their own k-mesh, these sums have 0.49 states per eV and atom at the Fermi level.", "The resistivity times λ is 18.6 × 10⁻¹⁶ Ω m² along a, 72.3 along b and 72.9 along c, with a harmonic mean of 36.9."]}, "run_times": {"this_property": ["r²SCAN+rVV10 single point with band energies, 4 runs (12 atoms, 405 k-points, spin-polarised): from 2.5 min (bands at 208 k-points) to 6.8 min (bands at 85 k-points) on 16 vCPUs, summing to 18 min.", "r²SCAN+rVV10 single point with band energies, 3 runs (12 atoms, 405 k-points, spin-polarised): from 5.8 min (bands at 320 k-points) to 18 min (bands at 85 k-points) on 32 vCPUs (Intel Xeon), summing to 29 min.", "BoltzTraP2, band interpolation and Boltzmann transport, 2 runs (12 atoms, 16 bands): 3 s (208 irreducible k-points) and 4 s (85 irreducible k-points) on 4 vCPUs (AMD EPYC).", "Together these used 20 vCPU-hours."]}}